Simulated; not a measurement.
{"formula": "Ba3SnN", "space_group": "P6_3/mmc", "property": "electric field gradients and quadrupole couplings", "method": {"name": "r²SCAN+rVV10", "program": "dft", "known_error": "In our tests on 74 crystals, none a known magnet or with a U, 83 quadrupole couplings lay typically 10% from the measured ones, but small ones can be far off, and in four salts with nearly degenerate d orbitals Fe's Mössbauer splittings were mostly 1.6 to 3 times too large."}, "notes": ["The gradients are for atoms at rest. Vzz is the tensor's principal value of largest size. A coupling is the size of eQVzz/h, for the isotope's tabulated quadrupole moment Q (Stone, IAEA, INDC(NDS)-0833, 2021).", "Spin–orbit coupling is left out, which can move the gradients at and beside Sn. In our tests it moved some heavy elements' by next to nothing, and Bi's in Bi₂Se₃ by over half.", "The gradients are those of the magnetic state, whose order, uneven filling of the orbitals or slight distortion can give a site a gradient or an asymmetry that the structure's symmetry forbids. Where it makes a site's atoms differ, the largest is given. An NQR line leaves out the hyperfine field of that order, which would split it."], "caution": "Some of these results are doubtful; see the notes after them.", "structure": {"cell": {"a": 7.641, "c": 6.657}, "sites": [["Ba", "6h", 0.8417, 0.6834, 0.25], ["Sn", "2c", "1/3", "2/3", 0.25], ["N", "2a", 0, 0, 0]], "relaxed_in": "r²SCAN+rVV10", "starting_structure": "a calculated one, made by putting other elements into a structure from the Materials Project or the Crystallography Open Database and relaxing it with the learned potential PET-OMat"}, "values": {"sites": {"Ba": {"Vzz_1e21_V_per_m2": 8.22, "asymmetry": 0.51, "isotope": "137Ba", "quadrupole_coupling_size_MHz": 46.9, "highest_NQR_line_MHz": 24.4}, "Sn": {"Vzz_1e21_V_per_m2": 4.11, "asymmetry": 0.0}, "N": {"Vzz_1e21_V_per_m2": -0.78, "asymmetry": 0.0, "Vzz_axis": "along c", "isotope": "14N", "quadrupole_coupling_size_MHz": 0.385, "highest_NQR_line_MHz": 0.289}}}, "ground_state": {"method": "r²SCAN+rVV10", "program": "dft", "energy_above_hull_meV_per_atom": 13, "magnetic_order": "ferromagnetic"}, "notes_on_the_results": {"notes": ["By Löwdin's projections, N's p orbital along the axis of Vzz holds 1.37 electrons, and the two across it 1.37 each on average. These counts move charge from anions to cations, so they compare only between sites with like neighbours, and to about 0.03 electron. In our tests an imbalance of under 0.2 electron followed the gradient poorly.", "At Ba and Sn, a coarser mesh of k-points may change the gradient by up to a quarter, or by 0.04 × 10²¹ V/m² where it is small.", "The remaining notes are on the crystal's structure and ground state.", "DFT often gives a metal weak moments that the real one lacks, so this one's may not be real."]}, "run_times": {"this_property": ["r²SCAN+rVV10 single point with electric field gradients, 2 runs (10 atoms, spin-polarised): 48 s (810 k-points) and 70 s (1,573 k-points) on 16 vCPUs (AMD EPYC).", "r²SCAN+rVV10 single point (10 atoms, 384 k-points, spin-polarised): 39 s on 16 vCPUs (AMD EPYC).", "Together these used 42 vCPU-minutes."]}}